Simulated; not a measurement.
{"formula": "Ca3GaN3", "space_group": "P6_3/m", "property": "elastic stiffness", "method": {"name": "r²SCAN, from the stresses under strains of about 1% with the atoms relaxed, at 0 K", "program": "dft", "known_error": "In our tests of r²SCAN on semiconductors and insulators without moments, the bulk modulus was typically 6% from the measured one (167 crystals), and the shear modulus 4%, mostly too high (57)."}, "notes": ["The constants are the independent ones, in Voigt's notation, with x along a and y in the plane of a and b.", "The first three moduli are a polycrystal's, as Hill's means of Reuss's and Voigt's bounds, and they give the sound speeds and the Debye temperature. The hydrostatic bulk modulus is a single crystal's, in the limit of zero pressure. The minimum conductivity is Cahill's estimate of what vibrations alone would carry in the same solid fully disordered, at high temperature, and isn't the crystal's.", "An elastically stable crystal can still have unstable vibrations.", "The remaining notes are on the crystal's structure and ground state.", "The gap in r²SCAN is typically 20 to 30% too narrow, by our tests."], "caution": "The crystal's structure or ground state is in some doubt; see the notes after the results.", "structure": {"cell": {"a": 7.157, "c": 5.05}, "sites": [["Ca", "6h", 0.3515, 0.069, 0.25], ["Ga", "2c", "1/3", "2/3", 0.25], ["N", "6h", 0.0832, 0.6934, 0.25]], "relaxed_in": "r²SCAN", "starting_structure": "a calculated one from the Materials Project"}, "values": {"bulk_modulus_GPa": 87.5, "shear_modulus_GPa": 57.0, "young_modulus_GPa": 140, "poisson_ratio": 0.23, "elastically_stable": true, "elastic_constants_GPa": {"C11": 165, "C12": 45.4, "C13": 51.3, "C33": 160, "C44": 55.3}, "density_g_per_cm3": 3.44, "hydrostatic_bulk_modulus_GPa": 87.5, "bulk_modulus_bounds_GPa": [87.5, 87.5], "shear_modulus_bounds_GPa": [56.9, 57.0], "universal_anisotropy_index": 0.01, "bulk_over_shear_modulus": 1.54, "young_moduli_along_x_y_z_GPa": [143, 143, 135], "linear_compressibilities_along_x_y_z_per_TPa": [3.82, 3.82, 3.79], "longitudinal_sound_speed_km_per_s": 6.89, "transverse_sound_speed_km_per_s": 4.07, "mean_sound_speed_km_per_s": 4.51, "debye_temperature_K": 533, "minimum_lattice_thermal_conductivity_W_per_m_K": 1.3}, "ground_state": {"method": "r²SCAN", "program": "dft", "energy_above_hull_meV_per_atom": 0, "magnetic_order": "none"}, "notes_on_the_results": {"notes": ["The remaining notes are on the crystal's structure and ground state.", "Learned potentials relaxed some other structures of this formula and put them higher, and DFT didn't calculate them, so one may still be lower."]}, "run_times": {"this_property": ["r²SCAN relaxation in a fixed cell for the elastic constants, 4 runs (14 atoms, 96 k-points): from 5 s (3 steps) to 22 s (4 steps) on 16 vCPUs, summing to 53 s."]}}